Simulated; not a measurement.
{"formula": "Ce2Fe12Co5", "space_group": "R-3m", "property": "relaxed structure and formation energy", "method": {"name": "r²SCAN", "program": "dft", "known_error": "On magnetic metals in our tests, it missed measured formation enthalpies by 0.08 eV per atom and volumes by 2% on average. Its competing phases and elements may have used any of our builds. Put on one zero, their energies agreed within 0.13 meV per atom in nine of ten, but about one magnetic run in fifty ended in another state."}, "notes": ["A learned potential took the relaxation's first steps, and DFT finished it. No distortion of lower symmetry was looked for, except any that an order of spins or orbitals brings, so the crystal may be unstable against one.", "The hull is built from a list of measured and predicted phases of these elements, in the same method. Most of those were relaxed by a learned potential and then loosely by DFT, which in a few left the potential's cell as it was.", "In our tests the cohesive energies of 22 transition metals missed by 0.4 eV per atom on average, and a compound carries its elements' errors in proportion.", "The states at the Fermi level are averaged over about 0.1 eV.", "A label such as Fe1 counts that element's sites, in the structure's order.", "Our list of phases has no other structure of this formula, so none was compared.", "r²SCAN leaves the 4f electron of trivalent Ce at the Fermi level, which can make an insulator a metal. A partly filled 4f shell has several states in r²SCAN, and a calculation can end in one that is up to 0.1 eV per atom above the lowest. r²SCAN puts the magnetic metals Cr, Fe and Co too low in energy beside many of their compounds, so one that has been made can seem unstable, most of all where that element is among its competing phases. In our tests, the formation energies of CoSb, Co₂P, Zr₂Co, HfCo₂, FeGe, FeSi and Cr₃Si lay about 0.1 to 0.2 eV per atom above measured ones, but those of Pt's alloys with Cr or Fe (CrPt₃, FePt, FePt₃ and Fe₃Pt) lay about as far below.", "r²SCAN can give a metal moments that are too large, or that the real one lacks, and can choose the wrong order.", "The moment on Ce is the spin alone, without the orbital moment, which opposes the spin and is usually larger."], "values": {"formation_energy_eV_per_atom": -0.009, "energy_above_hull_meV_per_atom": 125, "cohesive_energy_eV_per_atom": 4.62, "band_gap_eV": 0.0, "states_at_fermi_level_per_eV_per_atom": 0.98, "unenhanced_sommerfeld_coefficient_mJ_per_K2_per_mol_of_atoms": 2.3, "density_g_per_cm3": 7.97, "volume_Å3_per_atom": 13.65, "magnetic_order": "ferrimagnetic", "kind_of_order_is_decided_in_this_method": true, "net_moment_μB_per_formula_unit": 37.73, "dimensions_of_bonding": 3, "is_polar": false, "nearest_neighbours_Å": {"Co–Co": 2.3, "Fe–Co": 2.42, "Ce–Fe": 3.02}, "neighbours": {"Ce": "15 Fe at 3.02 to 3.22 Å, 4 Co (1 at 3.18 and 3 at 3.33 Å) and 1 Ce at 3.79 Å", "Fe1": "4 Co (2 at 2.44 and 2 at 2.74 Å), 6 Fe (2 at 2.49, 2 at 2.51 and 2 at 2.65 Å) and 2 Ce at 3.02 Å [distorted icosahedron]", "Fe2": "3 Co (2 at 2.42 and 1 at 2.60 Å), 6 Fe (2 at 2.51, 2 at 2.52 and 2 at 2.65 Å) and 3 Ce (1 at 3.10, 1 at 3.21 and 1 at 3.22 Å) [distorted icosahedron]", "Co1": "4 Co (1 at 2.30 and 3 at 2.62 Å), 9 Fe (3 at 2.60 and 6 at 2.74 Å) and 1 Ce at 3.18 Å", "Co2": "8 Fe (4 at 2.42 and 4 at 2.44 Å), 2 Co at 2.62 Å and 2 Ce at 3.33 Å [icosahedron]"}, "lowest_mixture_of_other_formulas": [{"formula": "Fe5Co2", "space_group": "R-3m", "share_of_atoms": 0.81, "formation_energy_eV_per_atom": -0.146, "structure_is_from": "Alexandria"}, {"formula": "Ce", "share_of_atoms": 0.105}, {"formula": "Fe5Co3", "space_group": "Im-3m", "share_of_atoms": 0.084, "formation_energy_eV_per_atom": -0.182, "structure_is_from": "the Materials Project"}], "energy_above_that_mixture_meV_per_atom": 125}, "structure": {"cell": {"a": 8.492, "c": 12.457}, "sites": [["Ce", "6c", 0, 0, 0.3478], ["Fe", "18f", 0.293, 0, 0], ["Fe", "18h", 0.1622, 0.8378, 0.1741], ["Co", "6c", 0, 0, 0.0922], ["Co", "9d", 0.5, 0, 0.5]], "relaxed_in": "r²SCAN", "before_relaxation": {"source": "a calculated one from the Materials Project", "space_group": "R-3m", "cell": {"a": 8.423, "c": 12.543}, "sites": [["Ce", "6c", 0, 0, 0.3451], ["Fe", "18f", 0.2899, 0, 0], ["Fe", "18h", 0.1643, 0.8357, 0.1762], ["Co", "6c", 0, 0, 0.0927], ["Co", "9d", 0.5, 0, 0.5]]}}, "notes_on_the_results": {"notes": ["The formation energy is relative to fcc Ce, ferromagnetic bcc Fe and ferromagnetic fcc Co (lower in r²SCAN than its usual form).", "The relaxed crystal is itself among the listed phases, one from the Materials Project, and the Materials Project or the COD lists a sample in its space group."]}, "run_times": {"relaxation_and_ground_state": ["r²SCAN single point, 2 runs (19 atoms, spin-polarised): 20 s (50 k-points) and 4.4 min (175 k-points, light settings) on 16 vCPUs.", "r²SCAN single point (19 atoms, 175 k-points, spin-polarised, light settings): 17 min on 32 vCPUs (Intel Xeon).", "r²SCAN relaxation (19 atoms, 175 k-points, spin-polarised, 7 steps): 54 s on 4 vCPUs (AMD EPYC 9R45).", "r²SCAN relaxation (19 atoms, 175 k-points, spin-polarised, 8 steps): 3.2 min on 16 vCPUs (Intel Xeon).", "r²SCAN single point, 29 runs (19 atoms): from 25 s to 8.0 min (both of those: 175 k-points, spin-polarised, light settings) on 4 vCPUs, summing to 70 min.", "r²SCAN single point, 46 runs (spin-polarised, light settings): from 13 s (19 atoms, 196 k-points) to 2.7 min (19 atoms, 175 k-points) on 16 vCPUs, summing to 42 min.", "r²SCAN single point, 7 runs (spin-polarised, light settings): from 4 s (38 atoms, 98 k-points) to 9 s (19 atoms, 175 k-points) on one H100 GPU, summing to 44 s.", "r²SCAN single point with band energies (19 atoms, 400 k-points, bands at 110 k-points, spin-polarised): 2.5 min on 4 vCPUs (Intel Xeon 6975P-C).", "Together these used 27 vCPU-hours and 44 s of an H100."]}}